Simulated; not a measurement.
{"formula": "LiZnP", "space_group": "F-43m", "property": "relaxed structure and ground state", "method": {"name": "PBE+D3", "program": "dft", "in_general": "The crystal is relaxed with density functional theory in a plane-wave PAW code, using PBE+D3, with spin. That is PBE, a GGA functional, with the D3(BJ) correction for dispersion forces. DFT starts from a learned potential's guess (PET-MAD or PET-OMat) where that lies near the starting structure, and from the starting structure too where the guess goes far. A few collinear magnetic orders are tried wherever a moment survives, and the relaxation keeps the starting symmetry unless such an order lowers it. All this is at 0 K, for perfectly ordered crystals, without zero-point energy, spin–orbit coupling or a Hubbard U."}, "values": {"volume_Å3_per_atom": 14.95, "density_g_per_cm3": 3.82, "formation_energy_eV_per_atom": -0.596, "band_gap_eV": 1.24, "least_direct_gap_eV": 1.83, "magnetic_order": "none"}, "structure": {"cell": {"a": 5.64}, "sites": [["Li", "4a", 0, 0, 0], ["Zn", "4b", 0.5, 0.5, 0.5], ["P", "4c", 0.25, 0.25, 0.25]], "relaxed_in": "PBE+D3", "starting_structure": "a measured one from the Crystallography Open Database", "before_relaxation": {"space_group": "F-43m", "cell": {"a": 5.779}, "sites": [["Li", "4a", 0, 0, 0], ["Zn", "4b", 0.5, 0.5, 0.5], ["P", "4c", 0.25, 0.25, 0.25]]}}, "measured": ["Measured at an unlisted temperature: a = 5.779 Å (Monatshefte für Chemie 80, 734, 1949; COD 1538772). The relaxed volume is 7.0% smaller."], "notes_on_the_results": {"notes": ["Relaxed LiZnP: space group F-43m, 3 atoms in the primitive cell, 14.95 Å³ per atom, 3.82 g/cm³", "Neighbours: Li has 4 P at 2.44 Å and 6 Zn at 2.82 Å [LiP₄ tetrahedron]. Zn has 4 P at 2.44 Å and 6 Li at 2.82 Å [ZnP₄ tetrahedron]. P has 4 Zn at 2.44 Å and 4 Li at 2.44 Å [PZn₄Li₄ cube]. The shortest Li–Li distance is 3.99 Å and Zn–Zn 3.99 Å.", "Formation energy: −0.596 eV per atom, from bcc Li (space group Im-3m), hcp Zn (space group P6_3/mmc) and black P (space group Cmce; measured enthalpies start from red P or else from white P, which lies higher).", "Magnetism: no moments survive from a start with parallel spins.", "Band gap (PBE+D3): 1.24 eV, indirect, from Γ to X. The least direct gap is 1.83 eV, at Γ."]}, "run_times": {"this_calculation": ["PBE+D3 single point, 2 runs (3 atoms): 3 s (6×6×6 k-mesh, spin-polarised) and 3 s (1,024 k-points) on 4 vCPUs (AMD EPYC).", "PBE+D3 relaxation (3 atoms, 6×6×6 k-mesh, 5 steps): 3 s on 4 vCPUs (AMD EPYC).", "PBE+D3 single point with band energies, 2 runs (3 atoms, 6×6×6 k-mesh): 3 s (bands at 68 k-points) and 3 s (bands at 11 k-points) on 4 vCPUs (AMD EPYC).", "s-dftd3, D3 dispersion energies at several volumes (3 atoms): 1 s on 4 vCPUs (AMD EPYC).", "Together these used 64 vCPU-seconds."]}}